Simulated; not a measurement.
{"formula": "LaPtSb", "space_group": "P3m1", "property": "relaxed structure and formation energy", "method": {"name": "r²SCAN+rVV10", "program": "our DFT code"}, "notes": ["A learned potential took the relaxation's first steps, and DFT finished it. No distortion of lower symmetry was looked for, except any that an order of spins or orbitals brings, so the crystal may be unstable against one.", "The values with spin–orbit coupling rest on a further run, with no atom moved. All the others leave it out. In our tests on six compounds, our DFT code and VASP differed by 0.01 eV per atom on average in the coupling's effect on the formation energy.", "The hull is built from a list of measured and predicted phases of these elements, in the same method. Most of those were relaxed by a learned potential and then loosely by DFT, which in a few left the potential's cell as it was.", "In our tests the cohesive energies of 22 transition metals missed by 0.4 eV per atom on average, and a compound carries its elements' errors in proportion.", "The states at the Fermi level are averaged over about 0.1 eV.", "The formation energy is relative to double hcp La, fcc Pt and rhombohedral Sb."], "values": {"formation_energy_eV_per_atom": -1.311, "energy_above_hull_meV_per_atom": 14, "cohesive_energy_eV_per_atom": 5.69, "band_gap_eV": 0.0, "states_at_fermi_level_per_eV_per_atom": 0.41, "unenhanced_sommerfeld_coefficient_mJ_per_K2_per_mol_of_atoms": 0.96, "density_g_per_cm3": 9.99, "volume_Å3_per_atom": 25.26, "magnetic_order": "none", "formation_energy_with_spin_orbit_eV_per_atom": -1.29, "band_gap_with_spin_orbit_eV": 0.0, "states_at_fermi_level_with_spin_orbit_per_eV_per_atom": 0.4, "dimensions_of_bonding": 3, "is_polar": true, "nearest_neighbours_Å": {"Pt–Sb": 2.64, "La–Pt": 3.27}, "neighbours": {"La": "6 Pt (3 at 3.27 and 3 at 3.48 Å) and 6 Sb (3 at 3.34 and 3 at 3.40 Å)", "Pt": "3 Sb at 2.64 Å and 6 La (3 at 3.27 and 3 at 3.48 Å)", "Sb": "3 Pt at 2.64 Å and 6 La (3 at 3.34 and 3 at 3.40 Å)"}, "lowest_mixture_of_other_formulas": [{"formula": "La3Pt3Sb4", "space_group": "I-43d", "share_of_atoms": 0.631, "formation_energy_eV_per_atom": -1.191, "structure_is_by_analogy": true}, {"formula": "La7Pt16", "space_group": "I-42m", "share_of_atoms": 0.207, "formation_energy_eV_per_atom": -1.123, "structure_is_by_analogy": true}, {"formula": "LaSb", "space_group": "Fm-3m", "share_of_atoms": 0.162, "formation_energy_eV_per_atom": -1.52, "structure_is_from": "the Materials Project"}], "energy_above_that_mixture_meV_per_atom": -81}, "structure": {"cell": {"a": 4.55, "c": 4.227}, "sites": [["La", "1a", 0, 0, 0], ["Pt", "1b", "1/3", "2/3", 0.4588], ["Sb", "1c", "2/3", "1/3", 0.5103]], "relaxed_in": "r²SCAN+rVV10", "before_relaxation": {"source": "a calculated one from the Alexandria database", "space_group": "P3m1", "cell": {"a": 4.587, "c": 4.24}, "sites": [["La", "1a", 0, 0, 0], ["Pt", "1b", "1/3", "2/3", 0.4528], ["Sb", "1c", "2/3", "1/3", 0.511]]}}, "notes_on_the_results": {"notes": ["The crystal lies 14 meV per atom above another structure of this formula, one built by analogy with a form of PrPtSb, in space group P6_3mc. That structure has a formation energy of −1.325 eV per atom and 25.1 Å³ per atom, and is listed with 6 atoms in its primitive cell. On its own mesh of k-points, that structure's gap is zero in r²SCAN+rVV10.", "No lower state came from starting with parallel spins."], "on_the_method": {"known_error": "On compounds with a large volume per atom in our tests, it missed measured formation enthalpies by 0.06 eV per atom and volumes by 1.7% on average. Its competing phases and elements may have used any of our builds. Put on one zero, their energies agreed within 0.13 meV per atom in nine of ten, but about one magnetic run in fifty ended in another state."}}, "run_times": {"relaxation_and_ground_state": ["The learned potential PET-MAD, first guess at the structure, which DFT may not use (3 atoms): 12 s on 4 vCPUs (AMD EPYC).", "Our DFT code, r²SCAN+rVV10 single point, 4 runs (3 atoms): from 5 s (486 k-points, light settings) to 9 s (486 k-points, spin-polarised, light settings) on 4 vCPUs (Intel Xeon), summing to 28 s.", "Our DFT code, r²SCAN+rVV10 relaxation (3 atoms, 576 k-points, 4 steps): 16 s on 4 vCPUs (Intel Xeon).", "Our DFT code, r²SCAN+rVV10 relaxation (3 atoms, 3,600 k-points, 6 steps): 12 s on 16 vCPUs (AMD EPYC).", "Our DFT code, r²SCAN+rVV10 single point with band energies (3 atoms, 675 k-points, bands at 392 k-points): 12 s on 4 vCPUs (Intel Xeon).", "Our DFT code, r²SCAN+rVV10 single point with density of states (3 atoms, 2,250 k-points): 21 s on 4 vCPUs (Intel Xeon).", "Our DFT code, r²SCAN+rVV10+SOC single point with density of states (3 atoms, 2,250 k-points): 23 s on 16 vCPUs (Intel Xeon).", "Together these used 15 vCPU-minutes."]}}